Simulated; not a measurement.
{"formula": "TaFeNiIr", "space_group": "Pmmm", "property": "magnetocrystalline anisotropy and orbital moments", "method": {"name": "r²SCAN with spin–orbit coupling, in the projected form, by second variation, summed by tetrahedra", "program": "dft", "known_error": "On 20 ferromagnetic metals in our tests, given their measured structures and orders, it had the measured easy direction for 16 and the anisotropy constant within a factor of two for 10, but another order can reverse its sign. r²SCAN has no unique form for spins that can tilt. On 60 random magnets with small cells, in the DFT code but with smearing, older PAW data and coarser k-meshes, the spin–orbit part in its multicollinear form, which we trust less, differed from the projected form's by a median of 21%, and had the other sign for 6. In the projected form, second variation came within 10% of self-consistent runs for 56 of the 58 of those that had both."}, "notes": ["The anisotropy field is 2K/M, the magnetic hardness is √(K/μ₀M²), and the bound on the energy product is for a coercivity as large as that field.", "With so heavy an element, second variation can be a third off a self-consistent result.", "The anisotropy is for 0 K, and includes the dipolar energy. We haven't tested the orbital moments against measurements.", "The remaining notes are on the crystal's structure and ground state.", "r²SCAN puts the magnetic metals Cr, Fe and Co too low in energy beside many of their compounds, so one that has been made can seem unstable, most of all where that element is among its competing phases.", "r²SCAN can give a metal moments that are too large, or that the real one lacks, and can choose the wrong order."], "values": {"anisotropy_constant_MJ_per_m3": 1.61, "anisotropy_energy_meV_per_magnetic_atom": 0.54, "easy_axis": "b", "hard_axis": "a", "direction_is_clear_of_the_k_point_error": true, "anisotropy_field_T": 10.0, "magnetic_hardness_parameter": 3.5, "bound_on_the_energy_product_kJ_per_m3": 33, "spin_magnetisation_T": 0.41, "orbital_moments_μB": {"spins along b": {"Ta": -0.022, "Fe": 0.085, "Ni": -0.015, "Ir": 0.013}, "spins along c": {"Ta": -0.026, "Fe": 0.083, "Ni": -0.014, "Ir": 0.026}}}, "structure": {"cell": {"a": 3.74, "b": 3.779, "c": 3.773}, "sites": [["Ta", "1a", 0, 0, 0], ["Fe", "1f", 0.5, 0.5, 0], ["Ni", "1d", 0.5, 0, 0.5], ["Ir", "1g", 0, 0.5, 0.5]], "relaxed_in": "r²SCAN", "starting_structure": "a calculated one from the Alexandria database"}, "ground_state": {"method": "r²SCAN", "program": "dft", "energy_above_hull_meV_per_atom": 40, "magnetic_order": "ferromagnetic"}, "notes_on_the_results": {"notes": ["Spin–orbit coupling is added to the collinear state by second variation. In r²SCAN the spin moments within atomic spheres are Ta −0.34, Fe 2.35, Ni 0.04, Ir 0.12 μB. The magnetic atoms are taken to be those of Fe.", "The easiest direction is b. Spins along c cost 0.54 meV per magnetic atom more, and along a, the hardest, 0.92. The barrier between the first two is K = 1.61 MJ/m³, to within about 0.17 from the k-points and how they are summed.", "In meV per magnetic atom, the energy along c less that along b is made of +0.56 from spin–orbit coupling in second variation with smearing, −0.01 from removing the smearing and −0.02 from the dipolar fields between the atoms (without a sample's shape). Half the change in each element's spin–orbit energy is Ta +0.47, Fe +0.38, Ni +0.00, Ir −0.32. That splits what two elements cause together equally between them, and would add up to the first part if second order were exact.", "Orbital moments are means over a site's atoms, projected on orthogonalised (Löwdin) atomic orbitals, in second variation, and positive where parallel to the atom's spin.", "The dipolar part is summed over the spin density of the run without spin–orbit coupling. It leaves out each atom's field on itself, taking an atom to be all the points that lie nearest to it.", "In its projected form, r²SCAN sees the spin density only along the direction that is being tested, so a tilt of the spins away from that direction has no exchange field.", "The finest k-mesh has 18,522 points. The directions' energies are summed on it by tetrahedra, which have no smearing but converge more slowly with the k-mesh. The density, the spin and orbital moments and the elements' shares have a Gaussian smearing of 0.1 eV. The PAW data and the cutoff, of 627 eV, are the defaults of the DFT code."]}, "run_times": {"this_property": ["r²SCAN single point (4 atoms, 686 k-points, spin-polarised): 16 s on 4 vCPUs (Intel Xeon).", "NumPy and SciPy, dipolar sum over the spin density: 1 s on 4 vCPUs (Intel Xeon).", "r²SCAN single point with force-theorem magnetic anisotropy, continued from the converged state, 2 runs (4 atoms, 686 k-points, spin-polarised): 2.6 min (5,488-point k-mesh for the non-self-consistent bands) and 6.3 min (18,522-point k-mesh for the non-self-consistent bands) on 4 vCPUs (Intel Xeon).", "Together these used 37 vCPU-minutes."]}}